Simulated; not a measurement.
{"film": "amorphous InGaZnO₄ of low density (5.53 g/cm³)", "defect": "one F in place of an O", "series": "F atoms in place of O in amorphous InGaZnO₄ of low density (5.53 g/cm³), from site to site", "method": "Plane-wave PAW DFT in our DFT code, at the one k-point (¼, ¼, ¼) and at the film's own fixed lattice. r²SCAN found the structures, with the middle of a smooth cutoff at 330 eV in the searches and then at 540 eV. HSE06, DD-PBE0 and HISS are single points at those structures, at 510 eV. DD-PBE0 has 1/ε∞ = 0.292 of exact exchange, by the film's calculated ε∞, and HISS is a double range-separated hybrid. An even number of electrons was relaxed without spin, and then tested for a lower magnetic state in r²SCAN, but not in the hybrids. \"HSE06, relaxed\" is no single point, but has each structure converged again in HSE06. At each charge DFT relaxed starting structures about the site. Where a first round of those gave a form of the wanted sort, with an even number of electrons, a learned potential proposed more. The lowest form of that sort was taken, which needn't be the lowest in the cell. Where hops were searched, it then settled, step by step, into any lower minimum that it reaches with its charge kept, either over less than 0.2 eV or, if that minimum is no hop away, by a way no higher than its lowest hop. The film wasn't annealed about it. At +1 it's the ion F⁻ at the chosen O's site, or within 2.5 Å of it. At −1, r²SCAN searched for a form that traps two further electrons on metals, of which one lies within 4.2 Å of that site or of the ion. Where there is none, or the level (+1/−1) lies over the conduction edge, it's a shallow donor as far as this search shows, and any such trap is at most metastable. Its starts had the ion at or beside its site, so that form and level are for an ion that has had no time to diffuse away. Parting into a neutral vacancy and a distant ion is often lower, and is estimated apart, where both were calculated. That adds the vacancy's formation energy to that of the added ion that is its cell's lowest in r²SCAN, with no interaction or barrier. Charge 0 wasn't searched, since all three traps of one electron that we tested gave it to the band in a larger cell. A formation energy has the Fermi level at the same method's conduction edge, counts F from ½F₂ and O from ½O₂ at rest, and has Kumagai and Oba's correction for a charge's images. A level (q/q′) is the Fermi level at which those charges' lowest forms tie. Unless they say otherwise, levels are counted from the same method's conduction edge in the perfect cell, with its atoms at rest, so a positive one is in the band. The valence edge is that cell's highest filled level, and a level under it means that the holes would rather be in the band. Two charges' forms may lie at different places, and what is calculated from both then includes the energy of that move. The edges are from a 2×2×2 mesh through Γ. Electrons that spread over more than a quarter of the atoms are the band's, and give no value. Atoms' charges and spins, lengths and harmonic wavenumbers are r²SCAN's, the last with all but the defect's own atoms held. A free energy adds the ideal gases, those atoms' modes and an O₂'s spin states, less the chosen O's three modes for each O of the film that those atoms include or replace, and no other change in the film's vibrations or edges. To see whether the glass itself had relaxed, each of r²SCAN's forms was undone and relaxed, which can miss a gain. A form one hop away wasn't, and may include one. It's the end of a hop that was recorded, and others may end lower. In, Ga and Zn count as bonded to O, F or N within 2.65, 2.35 and 2.5 Å, and to Cl within 0.35 more. Two anions are bonded within 2.1 Å, or 2.3 with Cl. A metal's count of O leaves out an added O₂. Its bond to O is broken or made if it passes that length by 0.15 Å on both sides. Coordinates are in Å from the middle of the defect's anions, or from the O that has most of a lone hole, as are a form's distances to the chosen site and to other forms. The film's change leaves out any atom that is added or taken out, with its bonds.", "film's_making": "The film is modelled by 8 cubic, periodic and stoichiometric cells of 168 atoms, with no surface and no hydrogen of their own. A learned potential cooled each from a melt, at 10 K/ps from 1,900 to 700 K, in a swollen box that it then released, which left it less dense, with wider voids. r²SCAN relaxed the cells to zero pressure, though a cube keeps a shear stress of about 1 GPa, and aged them: it put a vacancy (neutral, and +2) or a proton at each O, or a hydride beside each metal atom, relaxed, undid that and relaxed again, and kept any form that was over 0.04 eV lower with no O–O or metal–metal bond. A wider search can still find lower ones. A sputtered or ALD film isn't made so, and its structure may differ.", "known_errors": "At 30 sites of ten such defects in three compositions, r²SCAN's search was repeated with up to twice the starts and other random shakes. Of their 55 forms, 51 kept their energy within 0.05 eV. The other four differed by 0.3 to 0.5 eV (20 to 35% of r²SCAN's mean gap), two each way, so a search can miss a lower form. The two that fell were among the five traps beside F or Cl, so the level (+1/−1) may well be too high, there by 0.15 eV. In cells four times as large, relaxed again in r²SCAN at the lower cutoff and with no new search, 55 formation energies moved by 0.13 eV, and 39 levels by 0.12 (root mean squares; both about 9% of that gap). Those of charged added O, of two holes and of two trapped electrons moved by up to 0.5. At the same structures, 16 r²SCAN levels differed in VASP by 0.04 eV, and 47 formation energies by 0.08 (root mean squares; 3 and 6% of that gap). From each method's conduction edge, 27 two-electron levels of added O, and of N, F or Cl in an O's place, lay on average 0.60 eV higher in r²SCAN than in the RPA with G₀W₀'s edge, and 0.42 higher in HSE06 (20 and 14% of G₀W₀'s gap). DD-PBE0's and HISS's differed from the RPA's by 2 and 4% of it (root mean squares).", "lab_check": "No energy or level of this defect in an amorphous film was compared with a measurement, so those and their trends with composition are unchecked. In crystals, the enthalpies of making ZnF₂ and GaF₃ from their metals' oxides and F₂, with O₂ given off, were compared with measured ones, at 298 K and with r²SCAN's harmonic modes. HSE06's were 2.5% off (0.05 eV for each F; a root mean square), within our bar of 0.2 eV, r²SCAN's and DD-PBE0's 3%, and HISS's 6%. In crystalline In₂O₃ and ZnO, r²SCAN's search found no form that traps further electrons. That agrees with measured films of In₂O₃ and (Mg,Zn)O, in which F is a shallow donor, though most of their F gives no carrier. HSE06's gap of amorphous InGaZnO₄ is 21% under measured ones, and DD-PBE0's and HISS's are 8 to 9% over.", "cell": {"atoms": "In24 Ga24 Zn24 O96", "side_Å": 13.13, "film's_density_g/cm³": 5.53}, "site": "cell 3, site 93 (InZn2), an O that was chosen at random, apart from its cell's others", "that_O_in_the_perfect_film": {"its_metals_(and_how_many_O_each_has)": "Zn at 1.84 Å (4 O), Zn at 1.87 Å (4 O), In at 2.11 Å (5 O)", "Bader_charge_e": -1.27, "electron's_potential_energy_over_the_mean_at_O_eV": 0.32}, "cell's_gap_eV": {"r²SCAN": 1.5, "HSE06": 2.61, "DD-PBE0": 3.72, "HISS": 3.56, "HSE06, relaxed": 2.78}, "calculated_static_permittivity_in_the_correction": 11.0, "charges": [{"charge": "+1", "starting_structures": "35", "it_is": "a fluoride ion", "its_anions": [{"atom": "F", "its_metals_(and_how_many_O_each_has)": "Zn at 1.91 Å (2 O), In at 2.10 Å (4 O)", "Bader_charge_e": -0.77}], "from_the_chosen_site_Å": 1.04, "film's_change": {"furthest_move": "Zn by 2.13 Å", "move_over_0.5_Å": "7 Zn, 2 Ga, 3 In and 8 O", "bonds_broken": "2 In–O, 1 Ga–O and 9 Zn–O", "bonds_made": "2 In–O, 1 Ga–O and 7 Zn–O"}, "atoms_within_3.5_Å_xyz": "F 0.00 0.00 0.00; Zn 1.28 1.35 -0.44; In -0.90 -1.45 -1.23; O 0.38 -1.19 2.56; O 0.16 2.56 -1.36; O -1.87 -2.20 0.39; O -1.05 0.22 -2.73; O 2.98 0.85 0.14; O 0.99 -2.30 -1.87; O -2.90 1.19 -0.45; O 2.04 0.43 -2.81", "its_own_atoms'_wavenumbers_cm⁻¹": [467, 273, 125], "of_which_the_images'_correction_in_r²SCAN_eV": 0.13, "to_add_for_a_free_energy_eV": {"against": "1 bar of F₂ and 0.2 bar of O₂"}}, {"charge": "−1", "starting_structures": "43, of which 31 shared their charge with a band, or had no bond to hold it", "it_is": "a fluoride ion, with two electrons trapped near it", "its_anions": [{"atom": "F", "its_metals_(and_how_many_O_each_has)": "Zn at 1.89 Å (1 O), In at 2.19 Å (4 O)", "Bader_charge_e": -0.77}], "trapped_electrons": {"of_the_highest_filled_level": "Zn with 1 O has 19% (and gains 0.56 e), Zn with 3 O has 11% (and gains 0.30 e), In with 4 O has 7% (and gains 0.31 e)", "closest_of_those_metals": "Zn–Zn at 2.50 Å, against 3.12 in the perfect film"}, "from_the_chosen_site_Å": 3.46, "film's_change": {"furthest_move": "In by 1.38 Å", "move_over_0.5_Å": "2 In, 4 Zn and 5 O", "bonds_broken": "2 In–O and 5 Zn–O", "bonds_made": "1 In–O and 4 Zn–O"}, "its_own_atoms'_wavenumbers_cm⁻¹": [414, 284, 166], "trapped_electrons'_Kohn–Sham_level_from_the_conduction_edge_eV": {"r²SCAN": -0.95, "HSE06": -1.63, "DD-PBE0": -2.62, "HISS": -2.21, "HSE06, relaxed": -1.64}, "formation_energy_eV": {"r²SCAN": 0.29, "HSE06": -0.04, "DD-PBE0": -0.53, "HISS": -0.46, "HSE06, relaxed": -0.06}, "of_which_the_images'_correction_in_r²SCAN_eV": 0.11, "to_add_for_a_free_energy_eV": {"against": "1 bar of F₂ and 0.2 bar of O₂"}}], "between_the_charges'_forms_in_r²SCAN_Å": {"+1 and −1": 2.6}, "stablest_of_these_charges_at_the_conduction_edge,_before_any_hop": {"r²SCAN": "+1", "HSE06": "+1", "DD-PBE0": "+1", "HISS": "+1", "HSE06, relaxed": "+1"}, "those_methods_agree_on_it": true, "notes": ["At charge −1 the ion lies 3.5 Å from its site, so that form may be better seen as an added ion near a neutral vacancy.", "At charge +1, the film doesn't go back once the defect is undone, but in r²SCAN stays 0.45 eV over where it began.", "In r²SCAN, HSE06, DD-PBE0, HISS and relaxed HSE06 it's a shallow donor here, unless the ion can leave its site behind, and this form at −1 is at most metastable.", "HSE06's relaxation of the perfect film moved an atom by 0.6 Å, so its formation energies may include a change of the film's own."], "note_on_the_runs": "A run of rough relaxations has up to four, with the time of all and the steps of the longest.", "run_times": ["rough r²SCAN relaxations of a search, in our DFT code, 38 runs (168 atoms): 144 to 2,168 s each on 4 vCPUs (AMD EPYC, Intel Xeon).", "relaxations with a learned potential, and not DFT (168 atoms): 8 s on one shared H100.", "r²SCAN relaxation and single point, in our DFT code, 5 runs (168 atoms): 216 to 688 s each on 8 vCPUs (AMD EPYC, Intel Xeon).", "single points in HSE06, DD-PBE0, HISS, with the search for lower states, in our DFT code, 2 runs (168 atoms): 42 to 58 s each on one H100.", "HSE06 relaxation and single point, in our DFT code, 2 runs (168 atoms): 25 to 26 s each on one H100.", "r²SCAN force constants by finite differences, in our DFT code, 3 runs (168 atoms): 238 to 987 s each on 8 vCPUs (AMD EPYC, Intel Xeon).", "the molecule F₂ in each method, with its modes, in our DFT code (2 atoms): 455 s on 8 vCPUs (Intel Xeon).", "the molecule O₂ in each method, in our DFT code (2 atoms): 229 s on 8 vCPUs (AMD EPYC).", "rough r²SCAN relaxations of a search, in our DFT code (168 atoms): 63 s on 8 vCPUs (AMD EPYC).", "single points in HSE06, DD-PBE0, HISS, with the search for lower states, in our DFT code (168 atoms): 55 s on one H200.", "HSE06 relaxation and single point, in our DFT code (168 atoms): 26 s on one H200.", "single points in r²SCAN, HSE06, DD-PBE0, HISS, with the search for lower states, in our DFT code (168 atoms): 135 s on one H200.", "single points in HSE06, with the search for lower states, in our DFT code (168 atoms): 38 s on one H200."]}